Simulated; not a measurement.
{"formula": "Li2AgVSe4", "space_group": "I-4", "property": "refractive index and optical absorption", "method": {"name": "r²SCAN by independent particles, moved to HSE06's gap, without excitons, local fields, phonons or spin–orbit coupling", "program": "dft", "known_error": "In our tests on 54 crystals with direct gaps over 1.2 eV, it missed the refractive index measured below the gap by 3% on average, while Abbe numbers were about a quarter too high, and absorption near the edge was often only half the measured."}, "notes": ["The onsets share the error of HSE06's gap. In our tests on nine compounds of Cu with an early transition metal, HSE06 was usually too wide, by 0.3 eV on average, and in two such oxides of Ag it was within 0.25.", "Coordinates of k are in the reciprocal axes of the conventional cell.", "The remaining notes are on the crystal's structure and ground state.", "r²SCAN puts Cu's and Ag's filled d levels too high, so such a compound's gap is typically 0.6 to 1.1 eV too narrow, and can close."], "values": {"refractive_index_at_long_wavelengths": 2.76, "electronic_permittivity": 7.6, "refractive_index_at_589_nm": 4.12, "refractive_index_at_589_nm_by_polarisation": {"across c": 3.96, "along c": 4.42}, "birefringence_at_long_wavelengths": 0.136, "birefringence_at_589_nm": 0.461, "abbe_number": null, "onset_of_direct_absorption_at_1_per_μm_eV": 1.86, "onset_above_band_gap_eV": 0.49, "onset_of_direct_absorption_at_10_per_μm_eV": 2.02, "direct_absorption_at_589_nm_per_μm": 21, "efficiency_of_an_ideal_solar_cell_0.5_μm_thick_by_direct_absorption_percent": 17.5}, "structure": {"cell": {"a": 5.871, "c": 11.321}, "sites": [["Li", "2a", 0, 0, 0], ["Li", "2c", 0, 0.5, 0.25], ["Ag", "2b", 0, 0, 0.5], ["V", "2d", 0, 0.5, 0.75], ["Se", "8g", 0.2204, 0.2672, 0.8644]], "relaxed_in": "r²SCAN", "starting_structure": "a calculated one from the Alexandria database"}, "ground_state": {"method": "r²SCAN", "program": "dft", "energy_above_hull_meV_per_atom": 43, "magnetic_order": "none"}, "notes_on_the_results": {"notes": ["Every transition is moved up by 0.66 eV, which makes the least direct gap 1.84 eV, as in HSE06. The band gap in HSE06 is 1.37 eV, and without phonons nothing is absorbed between the two.", "The transition across r²SCAN's least direct gap, at the zone-boundary point k = (0, 0, 1), is weak: its Kane energy 2|p|²/m is 0.72 eV, as a mean over polarisations (1.1 across c and 0.00 along c). That is summed over the 2 transitions within about 0.03 eV of the lowest. The first transition at that point whose mean Kane energy is 1 eV or more lies 1.20 eV higher.", "The polarisations' onsets lie close together: their spread, from where one reaches 1 per μm to where all do, is 0.06 eV.", "Up to 9 eV, the mean ε₂, smoothed by 0.1 eV, has peaks of 12 at 2.3 eV, 8.8 at 3.1 eV, 6.6 at 3.9 eV and 3.9 at 6.7 eV.", "Light of 589 nm lies above the direct gap, so the index there is the real part of a complex one, which we haven't tested and which can change fast with the wavelength. The mean index doesn't rise from 656 nm to 486, where it is 3.71 and 2.42, so it has no Abbe number.", "Sunlight (AM1.5G) offers 34.2 mA/cm² above the band gap of 1.37 eV, of which a film 500 nm thick on a mirror, with no reflection at its front, absorbs 18.1 by direct transitions. With only the radiative loss of a perfect absorber with that gap, a film's efficiency would be 17.5%. With so indirect a gap a real film also absorbs with a phonon's help, as silicon does, and could be far more efficient."]}, "run_times": {"this_property": ["HSE06 single point with band energies (8 atoms, 75 k-points, bands at 4 k-points): 21 s on 16 vCPUs (Intel Xeon).", "r²SCAN single point with independent-particle optics (8 atoms, 200 k-points, 100-point k-mesh for the optics, 93 bands, k·p interpolation between the k-points): 49 s on 4 vCPUs (Intel Xeon).", "r²SCAN single point with independent-particle optics (8 atoms, 200 k-points, 1 k-point for the optics, 18 empty bands): 25 s on 4 vCPUs (Intel Xeon).", "Together these used 11 vCPU-minutes."]}}